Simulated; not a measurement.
{"formula": "CsCdInTe3", "space_group": "C2/c", "property": "relaxed structure and ground state", "method": {"name": "HSE06", "program": "VASP 6.6.1", "in_general": "The crystal is relaxed with density functional theory in VASP, a plane-wave PAW code, using HSE06, a hybrid functional with a quarter of exact exchange at short range, with spin. DFT starts from a learned potential's guess (PET-MAD or PET-OMat) where that lies near the starting structure, and from the starting structure too where the guess goes far. A few collinear magnetic orders are tried wherever a moment survives, and the relaxation keeps the starting symmetry unless such an order lowers it. All this is at 0 K, for perfectly ordered crystals, without zero-point energy, spin–orbit coupling, a Hubbard U or long-range dispersion forces. VASP gives the energies, forces and stresses, and our own optimiser moves the atoms and the cell, with the stress corrected for the finite cutoff."}, "structure": {"cell": {"a": 13.494, "b": 13.445, "c": 22.92, "beta": 98.75}, "sites": [["Cs", "8f", 0.089, 0.3026, 0.0871], ["Cs", "8f", 0.1721, 0.0717, 0.4125], ["Cd", "4e", 0, 0.4419, 0.25], ["Cd", "4e", 0, 0.933, 0.25], ["Cd", "8f", 0.2362, 0.3128, 0.7496], ["In", "8f", 0.0359, 0.3123, 0.8856], ["In", "8f", 0.2165, 0.0626, 0.6186], ["Te", "8f", 0.1022, 0.2138, 0.5506], ["Te", "8f", 0.1094, 0.0621, 0.1831], ["Te", "8f", 0.1027, 0.442, 0.675], ["Te", "8f", 0.1433, 0.3125, 0.317], ["Te", "8f", 0.1423, 0.1831, 0.8243], ["Te", "8f", 0.2056, 0.4118, 0.9502]], "relaxed_in": "HSE06", "starting_structure": "a measured one from the Crystallography Open Database", "before_relaxation": {"space_group": "C2/c", "cell": {"a": 12.523, "b": 12.517, "c": 24.441, "beta": 97.38}, "sites": [["Cs", "8f", 0.0813, 0.3122, 0.0762], ["Cs", "8f", 0.1681, 0.0627, 0.4238], ["Cd", "4e", 0, 0.4395, 0.25], ["Cd", "4e", 0, 0.9357, 0.25], ["Cd", "8f", 0.2478, 0.3127, 0.75], ["In", "8f", 0.0321, 0.3124, 0.8782], ["In", "8f", 0.218, 0.0625, 0.6221], ["Te", "8f", 0.0756, 0.1875, 0.552], ["Te", "8f", 0.0979, 0.0718, 0.1795], ["Te", "8f", 0.1172, 0.4477, 0.6793], ["Te", "8f", 0.1331, 0.3033, 0.3205], ["Te", "8f", 0.1525, 0.1774, 0.8206], ["Te", "8f", 0.1746, 0.4374, 0.9479]]}}, "values": {"volume_Å3_per_atom": 42.81, "density_g_per_cm3": 4.8, "formation_energy_eV_per_atom": -0.777, "magnetic_order": "none"}, "measured": ["Measured at an unlisted temperature: a = 12.523 Å, b = 12.517 Å, c = 24.441 Å and β = 97.38° (Li et al., Chemistry of Materials, 2013; COD 4001777). The relaxed volume is 8.2% larger. In the measured cell, the relaxed fractional coordinates put the farthest atom 0.50 Å from its measured place. One Cs atom's 2 nearest Cs in the measured crystal lie at a mean of 4.43 Å, and in the relaxed one the same atoms lie at a mean of 4.77 Å. One Cs atom's nearest Cd in the measured crystal lies at 4.77 Å, and in the relaxed one those two lie 4.48 Å apart. Either the calculation or the measurement may be at fault, since published coordinates are often much less sure than the cell."], "notes_on_the_results": {"notes": ["Relaxed CsCdInTe₃: space group C2/c, 48 atoms in the primitive cell, 42.81 Å³ per atom, 4.80 g/cm³", "Neighbours: Cs1 and Cs2 have 7 Te at 3.88 to 4.19 Å. Cd1 and Cd2 have 4 Te at 2.83 to 2.87 Å [CdTe₄ tetrahedron, angles 105 to 113°]. Cd3 has 4 Te (2 at 2.87 and 2 at 2.93 Å) [CdTe₄ tetrahedron, angles 101 to 115°]. In1 and In2 have 4 Te at 2.77 to 2.87 Å [InTe₄ tetrahedron, angles 96 to 120°]. Te1 and Te6 have 2 In at 2.86 to 2.87 Å (112 to 113° apart) and 3 Cs at 3.93 to 4.19 Å. Te2, Te3, Te4 and Te5 have 1 In at 2.77 to 2.78 Å, 2 Cd at 2.83 to 2.93 Å and 2 Cs at 3.88 to 4.09 Å.", "Formation energy: −0.777 eV per atom, from bcc Cs (space group Im-3m), hcp Cd (space group P6_3/mmc), tetragonal In (space group I4/mmm) and trigonal Te (space group P3_121).", "Magnetism: no moments.", "r²SCAN had relaxed the crystal to 41.35 Å³ per atom. On HSE06's coarser k-mesh, r²SCAN has false forces of up to 0.19 eV/Å and a false stress of up to 1.15 GPa, which couldn't be corrected for. So the structure is less sure than usual.", "Band gap (HSE06): no result, since the search for the band edges couldn't be completed."]}, "run_times": {"this_calculation": ["The learned potential PET-MAD, first guess at the structure, which DFT may not use (48 atoms): 14 s on 4 vCPUs (AMD EPYC).", "The learned potential PET-OMat, finite-difference Hessian to precondition DFT's relaxation, 4 runs (48 atoms): 16 to 22 s each on 4 vCPUs (AMD EPYC), summing to 76 s.", "Our DFT code, r²SCAN relaxation, 2 runs (48 atoms): 61 s (1 k-point, 14 steps) and 79 s (16 k-points, 7 steps) on 16 vCPUs (AMD EPYC)."]}}